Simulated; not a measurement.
{"formula": "Ag2NiO2", "space_group": "C2/m", "property": "electric field gradients and quadrupole couplings", "method": {"name": "r²SCAN", "program": "our DFT code", "known_error": "In our tests on 74 crystals, none a known magnet or with a U, 83 quadrupole couplings lay typically 10% from the measured ones, but small ones can be far off, and in four salts with nearly degenerate d orbitals Fe's Mössbauer splittings were mostly 1.6 to 3 times too large."}, "notes": ["The gradients are for atoms at rest. Vzz is the tensor's principal value of largest size. A coupling is the size of eQVzz/h, for the isotope's tabulated quadrupole moment Q (Stone, IAEA, INDC(NDS)-0833, 2021).", "The gradient at Ni is less sure than the known error says. In our repeats of gradients over 0.3 × 10²¹ V/m² that passed our other checks, our DFT code's and VASP's sizes differed by over a quarter at 17 of 48 sites of Ni and 12 of 44 of Ir, against 4% of all others.", "The gradients are those of the magnetic state, whose order, uneven filling of the orbitals or slight distortion can give a site a gradient or an asymmetry that the structure's symmetry forbids. Where it makes a site's atoms differ, the largest is given. An NQR line leaves out the hyperfine field of that order, which would split it.", "The remaining notes are on the crystal's structure and ground state.", "A real form can lie above another if it is made at high pressure or temperature. DFT can also misrank two forms, as r²SCAN puts rutile above anatase, and hcp Co above bcc.", "Without a U, r²SCAN can turn an insulating oxide or halide with moments into a metal.", "r²SCAN can give a metal moments that are too large, or that the real one lacks, and can choose the wrong order."], "caution": "Some of these results are doubtful; see the notes after them.", "values": {"sites": {"Ag": {"Vzz_1e21_V_per_m2": 5.32, "asymmetry": 0.7}, "Ni": {"Vzz_1e21_V_per_m2": 4.46, "asymmetry": 0.3, "isotope": "61Ni", "quadrupole_coupling_size_MHz": 17.5, "highest_NQR_line_MHz": 8.86}, "O": {"Vzz_1e21_V_per_m2": 2.33, "asymmetry": 0.33, "Vzz_axis": "at 15° to its shortest bond (to Ni)", "isotope": "17O", "quadrupole_coupling_size_MHz": 1.44, "highest_NQR_line_MHz": 0.424}}}, "structure": {"cell": {"a": 4.991, "b": 2.917, "c": 8.213, "beta": 93.36}, "sites": [["Ag", "4i", 0.1886, 0, 0.6397], ["Ni", "2a", 0, 0, 0], ["O", "4i", 0.3316, 0, 0.1233]], "relaxed_in": "r²SCAN", "starting_structure": "a measured one from the Crystallography Open Database"}, "ground_state": {"method": "r²SCAN", "program": "our DFT code", "energy_above_hull_meV_per_atom": 34, "magnetic_order": "antiferromagnetic", "kind_of_order_is_decided_in_this_method": false}, "notes_on_the_results": {"notes": ["By Löwdin's projections, O's p orbital along the axis of Vzz holds 1.64 electrons, and the two across it 1.70 each on average. These counts move charge from anions to cations, so they compare only between sites with like neighbours, and to about 0.03 electron. So small an imbalance says little about the gradient.", "At Ag and Ni, a coarser mesh of k-points may change the gradient by up to a quarter, or by 0.04 × 10²¹ V/m² where it is small.", "The remaining notes are on the crystal's structure and ground state.", "The crystal's relaxation began in space group R-3m with 5 atoms in the primitive cell, and didn't keep that symmetry.", "Another structure of this formula, in space group C2/m too, with much the same sites but 5% larger in volume, lies 25 meV per atom below the crystal.", "The magnetic order is undecided, since the lowest states are too close to rank with confidence."]}, "run_times": {"this_property": ["Our DFT code, r²SCAN single point with electric field gradients, 2 runs (10 atoms, spin-polarised): 71 s (1,620 k-points) and 1.7 min (3,136 k-points) on 16 vCPUs (AMD EPYC).", "Our DFT code, r²SCAN single point (10 atoms, 784 k-points, spin-polarised): 29 s on 16 vCPUs (AMD EPYC).", "Together these used 54 vCPU-minutes."]}}